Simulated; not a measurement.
{"formula": "Bi3Ga5O12", "space_group": "Ia-3d", "property": "elastic stiffness", "method": {"name": "r²SCAN, from the stresses under strains of about 1% with the atoms relaxed, at 0 K", "program": "dft", "known_error": "In our tests of r²SCAN on semiconductors and insulators without moments, the bulk modulus was typically 6% from the measured one (167 crystals), and the shear modulus 4%, mostly too high (57)."}, "notes": ["The constants are the independent ones, in Voigt's notation.", "The first three moduli are a polycrystal's, as Hill's means of Reuss's and Voigt's bounds, and they give the sound speeds and the Debye temperature. The hydrostatic bulk modulus is a single crystal's, in the limit of zero pressure. The minimum conductivity is Cahill's estimate of what vibrations alone would carry in the same solid fully disordered, at high temperature, and isn't the crystal's.", "An elastically stable crystal can still have unstable vibrations.", "The values leave out spin–orbit coupling.", "The remaining notes are on the crystal's structure and ground state.", "With spin–orbit coupling a gap in r²SCAN is usually too narrow, so it needn't be nearer the real one than the gap without."], "caution": "The crystal's structure or ground state is in some doubt; see the notes after the results.", "values": {"bulk_modulus_GPa": 163, "shear_modulus_GPa": 71.7, "young_modulus_GPa": 188, "poisson_ratio": 0.31, "elastically_stable": true, "elastic_constants_GPa": {"C11": 262, "C12": 113, "C44": 69.9}, "density_g_per_cm3": 7.88, "hydrostatic_bulk_modulus_GPa": 163, "bulk_modulus_bounds_GPa": [163, 163], "shear_modulus_bounds_GPa": [71.7, 71.7], "universal_anisotropy_index": 0.0, "bulk_over_shear_modulus": 2.27, "young_moduli_along_x_y_z_GPa": [194, 194, 194], "linear_compressibilities_along_x_y_z_per_TPa": [2.04, 2.04, 2.04], "longitudinal_sound_speed_km_per_s": 5.73, "transverse_sound_speed_km_per_s": 3.02, "mean_sound_speed_km_per_s": 3.37, "debye_temperature_K": 435, "minimum_lattice_thermal_conductivity_W_per_m_K": 1.2}, "structure": {"cell": {"a": 12.534}, "sites": [["Bi", "24c", 0.125, 0, 0.25], ["Ga", "16a", 0, 0, 0], ["Ga", "24d", 0.375, 0, 0.25], ["O", "96h", 0.0311, 0.0514, 0.6478]], "relaxed_in": "r²SCAN", "starting_structure": "a calculated one from the Alexandria database"}, "ground_state": {"method": "r²SCAN", "program": "dft", "energy_above_hull_meV_per_atom": 25, "magnetic_order": "none"}, "notes_on_the_results": {"notes": ["The remaining notes are on the crystal's structure and ground state.", "The ground state's band edges weren't searched for again with spin–orbit coupling, so its gap with that may be too wide.", "Without spin–orbit coupling, a wide gap in r²SCAN of an oxide of Bi is typically within about 10% of the measured edge of absorption."]}, "run_times": {"this_property": ["r²SCAN relaxation in a fixed cell for the elastic constants, 2 runs (80 atoms, 3×3×3 k-mesh): 6 s (6 steps) and 7 s (7 steps) on one H100 GPU.", "r²SCAN relaxation in a fixed cell for the elastic constants (80 atoms, 3×3×3 k-mesh, 1 step): 42 s on 4 vCPUs (Intel Xeon 6975P-C).", "Together these used 2.8 vCPU-minutes and 13 s of an H100."]}}